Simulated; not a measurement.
{"formula": "AgAuO2", "space_group": "P2_1/c", "property": "point defect", "of": {"defect": "Sr on Ag's site"}, "method": {"name": "HSE06 supercell at one k-point, with the atoms held where r²SCAN left them after a search in PBEsol, and corrected for its size", "program": "VASP 6.6.1, with our DFT code for the band gap and the permittivities, and pydefect 0.10.1 for the correction"}, "notes": ["Charges from +1 to −1 were calculated, in a supercell of 64 atoms whose images lie 10.3 Å apart. There, at one mean-value k-point, away from Γ, VASP relaxed ten defect structures with PBEsol, and then, with r²SCAN, the best at each charge that the defect held. A relaxation stops, often at its first step in the second functional, once it is predicted to gain under 4 meV more in the first or 8 meV in the second, and that gain is counted. One that runs out of steps may have up to 50 meV left. The size correction (after Kumagai and Oba) uses a static permittivity of 8.6 to 17.8 by axis.", "Only the nearest neighbours are listed, so longer bonds may be left out.", "A shallow level's depth isn't the hybrid's own, since the model takes its mass and permittivity from the study in r²SCAN.", "The remaining notes are on the crystal's structure and ground state.", "r²SCAN puts Cu's and Ag's filled d levels too high, so such a compound's gap is typically 0.8 to 1.5 eV too narrow, and can close."], "caution": "Some of these results are doubtful; see the notes after them.", "values": {"host_band_gap_eV": 1.81, "stable_charges": [1, 0], "transition_levels": [{"charges": "+1/0", "above_valence_band_eV": 1.73, "below_conduction_band_eV": 0.08, "kind": "shallow donor"}]}, "structure": {"cell": {"a": 5.663, "b": 3.852, "c": 5.478, "beta": 104.6}, "sites": [["Ag", "2a", 0, 0, 0], ["Au", "2d", 0.5, 0, 0.5], ["O", "4e", 0.3021, 0.2062, 0.7202]], "relaxed_in": "r²SCAN", "starting_structure": "a calculated one from the Materials Project"}, "ground_state": {"method": "r²SCAN", "program": "our DFT code", "energy_above_hull_meV_per_atom": 0, "magnetic_order": "none"}, "notes_on_the_results": {"notes": ["VASP then ran HSE06 on two of the defect's structures and on the perfect cell, with the atoms held. Those are the states that were stable in r²SCAN or might become so, and the hybrid hasn't tested any other charge. The valence-band top is the perfect cell's highest level, moved by r²SCAN's step from its k-point to the true top, and the gap of 1.8 eV is HSE06's by our DFT code. These values leave out spin–orbit coupling, which widens the ground state's gap by 0.03 eV.", "As the Fermi level rises through the gap, the defect's charge goes from +1 to 0. (+1/0) is shallow: no deeper state of its electron was found, and a hydrogen-like model with a calculated band mass of 0.73 free-electron masses binds it by roughly 0.082 eV. No negative state was found to be stable in the gap.", "Counting from the valence-band top, the study from r²SCAN's energies, in the same gap, has (+1/0) shallow, about 0.082 eV from the conduction-band bottom by a hydrogen-like model.", "At a charge of +1, it has 5 O at 2.36 to 2.75 Å, where Ag had 4 O at 2.15 to 2.69 Å, and lies 0.5 Å off the site.", "In HSE06 some of the charge is in a band at a charge of 0, so that state is left out.", "At a charge of −1 the extra electrons spread widely from each of the search's usual starting structures that settled in PBEsol, whose conduction band lies too low. So three distorted starting structures were relaxed again at a k-point where that band lies 0.35 eV higher. None gave a settled structure with those electrons localised in the gap. A DX centre isn't ruled out.", "These further numbers aren't settled. A state at a charge of 0 isn't counted, since some of the charge is in a band. If it is counted, then by HSE06's own states, at +1 and 0, (+1/0) lies 0.19 eV below the conduction-band bottom. The energy of so spread an electron depends on the cell. At its one k-point, the perfect crystal's lowest empty level lies 0.04 eV above the conduction-band bottom, and the electron gains up to 0.14 eV by exchange with itself.", "The remaining notes are on the crystal's structure and ground state.", "Only estimates put some other structures of this formula higher, so one may still be lower. They rest partly on a stored DFT result in VASP's r²SCAN, shifted by a fit to the scale of our DFT code's r²SCAN, and partly on a structure that a learned potential relaxed, and DFT didn't."], "on_the_method": {"known_error": "Twenty donors' levels were 0.13 eV from measured ones on average, but the eight deeper than 0.1 eV were 0.3 off and the worst 1.2."}}, "run_times": {"this_property": ["Our DFT code, r²SCAN single point (8 atoms, 90 k-points): 6 s on 4 vCPUs (AMD EPYC).", "Our DFT code, HSE06 single point with band energies (8 atoms, 147 k-points, bands at 3 k-points): 68 s on 16 vCPUs (AMD EPYC).", "Our DFT code, r²SCAN single point with band energies (8 atoms, 160 k-points, bands at 4 k-points): 8 s on 4 vCPUs (AMD EPYC).", "Our DFT code, r²SCAN DFPT Γ-point phonons, permittivity and Born charges with their ground state (8 atoms, 210 k-points, further k-points of its own for the field's response): 49 s on 16 vCPUs (AMD EPYC).", "pydefect, finite-size charge corrections, 9 runs: 2 to 3 s each on 4 vCPUs (AMD EPYC), summing to 20 s.", "Its runs, timed or not, include those on the perfect crystal, and the semilocal search for the defect's structures."]}}